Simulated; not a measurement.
{"formula": "Nb3Ge", "space_group": "Pm-3n", "property": "core-level shift in X-ray photoemission", "of": {"line": "Nb 3d", "reference": "niobium, in space group 229"}, "method": {"name": "r²SCAN without spin–orbit coupling, with a core electron lifted to the Fermi level on one atom in a supercell of 32 atoms, and the valence electrons relaxed (ΔSCF). Our own script subtracts the reference crystal's result", "program": "VASP 6.6.1", "known_error": "Our only tests on magnets were ten lines of Fe, Co, Ni, NiO, Co₃Sn₂S₂, CuBi₂O₄ and VN (to which r²SCAN gives moments), of which divalent Cu's lay 1.5 eV below the measured one, and the others from 0.7 below to 0.4 above, while in ionic oxides without moments most lines were about 1 eV too high."}, "notes": ["A positive shift is a higher binding energy than the reference's. The initial-state part is from the level's depth in the ground state, and the screening part is positive where the hole is screened less well than in the reference. Satellites, vibrations and surfaces are left out.", "The level's depth is from the crystal's own cell, and the screening part from two runs of the supercell with the same settings, with the hole and without. There the hole's atom is a species of its own, and the others may have softer PAW files.", "The reference was calculated at its measured structure.", "The remaining notes are on the crystal's structure and ground state.", "A real form can lie above another if it is made at high pressure or temperature. DFT can also misrank two forms, as r²SCAN puts rutile above anatase, and hcp Co above bcc."], "caution": "The crystal's structure or ground state is in some doubt; see the notes after the results.", "structure": {"cell": {"a": 5.147}, "sites": [["Nb", "6c", 0.25, 0, 0.5], ["Ge", "2a", 0, 0, 0]], "relaxed_in": "r²SCAN", "starting_structure": "a calculated one from the Materials Project"}, "values": {"binding_energy_from_the_fermi_level_eV": 202.44, "binding_energy_shift_eV": 0.14, "initial_state_part_eV": 0.18, "screening_part_eV": -0.04, "counted_from": "the Fermi level", "reference_counted_from": "the Fermi level"}, "ground_state": {"method": "r²SCAN", "program": "our DFT code", "energy_above_hull_meV_per_atom": 50, "magnetic_order": "ferromagnetic", "kind_of_order_is_decided_in_this_method": false}, "notes_on_the_results": {"notes": ["The spins were started in the crystal's ferromagnetic order. The reference, niobium, is calculated with no moments allowed, so any shift includes what the moments themselves do.", "The remaining notes are on the crystal's structure and ground state.", "Another structure of this formula, one from the Materials Project in space group P4_2/n, lies 42 meV per atom below the crystal.", "The magnetic order is undecided, since the lowest states are too close to rank with confidence. DFT often gives a metal weak moments that the real one lacks, so this one's may not be real."]}, "run_times": {"this_property": ["VASP, r²SCAN ground state with its core levels, 2 runs: 19 s (1 atom, 23×23×23 k-mesh) and 44 s (8 atoms, 686 k-points, spin-polarised) on 16 vCPUs (AMD EPYC).", "VASP, r²SCAN ΔSCF core-level binding energy from a ground state and a core-hole run, 2 runs (4×4×4 k-mesh): 7.2 min (27 atoms) and 18 min (32 atoms, spin-polarised) on 16 vCPUs (AMD EPYC).", "Together these used 7.1 vCPU-hours.", "Its runs, timed or not, include those on its reference."]}}